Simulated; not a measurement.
{"formula": "Ca2MnTaO6", "space_group": "P2_1/c", "property": "altermagnetism and spin splitting", "method": {"name": "r²SCAN+U (U = 1.7 eV on Mn)", "program": "dft", "known_error": "Its classing of a given order agreed with a second analysis for all 137 antiferromagnets in our tests, so it is as sure as the calculated order and structure."}, "notes": ["In the calculated order, spins are opposed in half of the Mn–Mn pairs at 5.43 Å and in half at 5.46 Å. The real crystal's pattern can be another.", "The values leave out spin–orbit coupling.", "The remaining notes are on the crystal's structure and ground state.", "In our tests on oxides, the gap in r²SCAN with a U missed measured ones by 0.5 eV on average, and was about as often too wide as too narrow.", "r²SCAN+U can choose the wrong magnetic order, or give one to a crystal that really has none."], "caution": "The crystal's structure or ground state is in some doubt; see the notes after the results.", "values": {"is_altermagnet": false, "largest_spin_moment_within_a_sphere_μB": 3.31, "best_other_order_less_best_altermagnet_meV_per_magnetic_atom": -2.4}, "structure": {"cell": {"a": 5.49, "b": 5.643, "c": 9.353, "beta": 126.36}, "sites": [["Ca", "4e", 0.2404, 0.0505, 0.7498], ["Mn", "2a", 0, 0, 0], ["Ta", "2d", 0.5, 0, 0.5], ["O", "4e", 0.163, 0.1955, 0.4546], ["O", "4e", 0.2596, 0.7109, 0.4538], ["O", "4e", 0.3302, 0.0273, 0.2432]], "relaxed_in": "r²SCAN+U (U = 1.7 eV on Mn)", "starting_structure": "a guess, made by putting other elements into a known structure and scaling its cell"}, "ground_state": {"method": "r²SCAN+U", "program": "dft", "energy_above_hull_meV_per_atom": 6, "magnetic_order": "antiferromagnetic"}, "notes_on_the_results": {"notes": ["It isn't an altermagnet, since a translation takes one spin's atoms to the other's, which makes the two spins' bands the same at every k-point. Of the orders that were searched, the best altermagnet lies 2.4 meV per Mn higher. That compares the best order of each sort on the structure and k-points of the search's rougher runs, and so leaves out what each gains by relaxing.", "The remaining notes are on the crystal's structure and ground state.", "The crystal lies 6 meV per atom above another structure of this formula, one built by analogy with a form of Ca₂CrTaO₆, in space group P-1."]}}